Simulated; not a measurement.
{"formula": "Rb2KYF6", "space_group": "P2_1/c", "property": "effective masses", "method": {"name": "r²SCAN without spin–orbit coupling or phonons, as the bare bands' conductivity masses, averaged over each edge's carriers at 300 K", "program": "The DFT code and BoltzTraP2 26.3.1", "known_error": "We have no test on bands as narrow as its holes', whose masses depend strongly on the functional, and whose real carriers often hop as small polarons, while in our tests the electrons' masses of 12 semiconductors were 8% off HSE06's."}, "notes": ["A carrier's mass is the harmonic mean over directions.", "The distance to the next band is the least at one k-point, among the states within 0.1 eV of the edge.", "A density-of-states mass gives the effective density of states at 300 K, and can lie under the conductivity mass where a band isn't parabolic.", "Values are capped at 50 mₑ. A heavier mass is only rough, and the interpolation's noise can make it far too light.", "Coordinates of k are in the reciprocal axes of the conventional cell.", "The remaining notes are on the crystal's structure and ground state.", "The gap of a halide in r²SCAN is typically 25 to 35% too narrow, by our tests."], "caution": "Some of these results are doubtful; see the notes after them.", "structure": {"cell": {"a": 6.472, "b": 6.643, "c": 11.202, "beta": 124.93}, "sites": [["Rb", "4e", 0.2349, 0.0454, 0.7482], ["K", "2a", 0, 0, 0], ["Y", "2d", 0.5, 0, 0.5], ["F", "4e", 0.1891, 0.1864, 0.4582], ["F", "4e", 0.2633, 0.7349, 0.4456], ["F", "4e", 0.3643, 0.0376, 0.2735]], "relaxed_in": "r²SCAN", "starting_structure": "a calculated one from the Materials Project"}, "values": {"electron_mass_mₑ": 0.55, "electron_masses_by_direction_mₑ": {"at 7° from the normal to the ab plane": 0.54, "across that direction": 0.55}, "electron_density_of_states_mass_mₑ": 0.54, "effective_density_of_conduction_states_at_300_K_per_cm3": 1e+19, "conduction_bottom_at": "Γ", "distance_to_the_next_conduction_band_eV": 1.66, "hole_mass_mₑ": 48, "hole_masses_by_direction_mₑ": {"along b": 28, "at 14° from a": "over 50", "at 14° from the normal to the ab plane": "over 50"}, "hole_density_of_states_mass_mₑ": 30, "effective_density_of_valence_states_at_300_K_per_cm3": 4.1e+21, "valence_top_at": "zone-boundary point k = (0, 0.5, 0.5)", "distance_to_the_next_valence_band_eV": 0.0}, "ground_state": {"method": "r²SCAN", "program": "dft", "energy_above_hull_meV_per_atom": 5, "magnetic_order": "none"}, "notes_on_the_results": {"notes": ["Holes, whose edge lies at the zone-boundary point k = (0, 0.5, 0.5): 28.1 mₑ along b, 68 at 14° from a and 81 at 14° from the normal to the ab plane, with a harmonic mean of 48.0. Their density-of-states mass, with all bands and valleys, is 30.0 mₑ. Two bands meet at the edge.", "A check of the slopes at some points suggests that the interpolation makes the holes about 12% too heavy."]}, "run_times": {"this_property": ["r²SCAN single point with band energies, 5 runs (20 atoms, 24 k-points): from 10 s (bands at 45 k-points) to 24 s (bands at 320 k-points) on 16 vCPUs (AMD EPYC), summing to 83 s.", "BoltzTraP2, band interpolation and Boltzmann transport (20 atoms, 22 bands, 288 irreducible k-points): 9 s on 4 vCPUs (AMD EPYC).", "Together these used 23 vCPU-minutes."]}}